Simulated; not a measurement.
{"what": "Modifying a surface, as before an etch: added HF, on a rearranged form of fluorinated α-Al₂O₃(1-102), with terminal F and bridging F", "coverage": "6 HF molecules in the cell, which is 4.9 per nm², or 6/5 for each (1×1) cell of the unreconstructed face", "series": "The coverage changes, through 1, 2, 4, 6 and 8 in the cell.", "method": "Plane-wave PAW DFT in our DFT code, with a smooth cutoff centred on 570 eV, a Γ-centred 2×2 mesh, a dipole correction, and Gaussian smearing of 0.02 eV, extrapolated to zero. Slabs and gases were relaxed in r²SCAN+rVV10. RPBE, rev-vdW-DF2 and HSE06 are single points on the r²SCAN+rVV10 structures and lattice, and of those only rev-vdW-DF2 has dispersion. The cell keeps the untreated lattice, so a modified layer can be strained. Energies have no zero-point, thermal or spin–orbit terms, and none is a barrier. Each slab's energy had a search for lower electronic states, spin-polarised ones included (a lighter one in HSE06). Each gas is the lowest of a few shapes, in each functional's own lowest spin, which needn't be the measured ground state.", "starting_surface": "Al₆₀F₄₀O₇₀, over 121.7 Å². The slab was cut from the bulk crystal, with 3 layers of five planes, of which the lowest is held. Some of the top layer's O were each exchanged for two F, at places that were sought with the learned potential PET-MAD and ranked in r²SCAN+rVV10. Its back has the same ending, which is held too. All that, and any count in its name, describes the surface as it was first made. A further search with nothing added, on learned potentials and then in DFT, found a rearranged form, which is the start here. Its energy against the first, in eV a cell, is -1.62 in r²SCAN+rVV10, -2.88 in RPBE and -1.61 in rev-vdW-DF2. Back bonds broken: 20 Al–O and 15 Al–F. New ones: none. Atoms other than H, N, O, S and halogens that lie over 1.2 Å from the first places that they best match: 5 Al (up to 1.4 Å). A real surface needn't have this form.", "search": "Basin hopping with short anneals, on the learned potentials PET-MAD-XS and PET-MAD-S (1.6), which have no spin, tried 8,737 structures, with the added atoms on the surface, in its bonds and beneath it. From the lowest, 200 more were tried on another learned potential. The lowest from a search that began on the surface as it was first made was a start and a candidate too. The lowest structures at a neighbouring coverage (after a further search) were also tried here, first on a learned potential. The structure shown was missed by this coverage's own search, and found by a further search from a neighbouring coverage's lowest. The surface's own atoms could move, but none was added or lost. A structure didn't count if a molecule had come off (but for a hydride that hydrogen bonds hold), if two like added atoms had bonded, if one lay among the held atoms, or if it stood over 6 Å above the starting top. DFT calculated 31 of them and relaxed 21, with PET-MAD-S choosing the optimiser's steps. The lowest in this cell needn't be the real surface's form, nor one that it can reach.", "known_errors": "This surface's values haven't been checked against measurements. On elemental metals, r²SCAN+rVV10 overbound 14 measured adatoms by a mean 12% of their bonds (0.41 eV), and RPBE erred by 5%. Against nine measured enthalpies of reactions among main-group gases, the bare electronic energies were off by a mean 2% (0.16 eV) in r²SCAN+rVV10, 8% in RPBE, 5% in rev-vdW-DF2 and 2% in HSE06. Against four of tungsten's fluorides, which also lack spin–orbit coupling, r²SCAN+rVV10 overbound by a mean 7% (0.9 eV). Removal energies haven't been checked against measurements, and aren't etch rates. They can jump by several eV between coverages, with how well the hole heals. Of about 1,600 whose remaining atoms another calculation also reached, a fifth were over 10% lower with the rest in its lowest known form. RPBE's removal energies can be far below the others'. In one test each on Si, TiN and HfO₂, relaxing the slabs in RPBE at its own volume raised them by 1, 5 and 19% (up to 0.65 eV), which closed under a fifth of that difference. A second search, twice as hard and from another seed, ended over 0.05 eV a cell above or below the first in 3 of 78 plain overlayers, and in 33 of 76 rebuilt layers. Those 33 differed by a median 3% of the mean reaction energy (0.04 eV), and four by over 10%. On the same structures and one k-point, VASP differed from our DFT code by a mean 0.7% in both 173 reaction energies (0.01 eV) and 100 removal energies (0.03 eV). Lower structures can still have been missed. A rebuilt layer's shift of levels depends on the structure that its search ended in, which all the methods share. In 76 such layers a second search moved it by a mean 22% (0.24 eV) in r²SCAN+rVV10, and by up to 2 eV, with a change of sign. It moved 78 plain overlayers' shifts by a mean 4%, and seven of those by 0.05 to 0.5 eV. ", "lowest_structure_in_r²SCAN+rVV10": "Back bonds broken in the cell: 21 (10 of them to the starting surface's bridging OH, NHₓ or F). Added atoms that lie beneath a neighbour, other than H on N, O or a halogen: 0. Atoms other than H, N, O, S and halogens that lie over 1.2 Å from the starting places that they best match: 10 Al (up to 5.8 Å; 3 lifted by over 1.5 Å, and at most 2.7). With so many moved, another matching of the atoms could give far fewer broken and new bonds. Still whole: 1 of the 6 HF. New bonds among the surface's own atoms: 18 Al–O and 9 Al–F. These changes count from the rearranged start. Of the back bonds of the surface as it was first made it breaks fewer (18), so some may only undo that rearrangement. Formed, and still on the surface: 2 H₂O (2 bonded to an atom of the surface).", "reaction_energies_eV (negative is downhill)": [{"reaction": "HF(g) → HF(surface, split or whole)", "mean_from_the_starting_surface": {"r²SCAN+rVV10": -1.6, "RPBE": -0.98, "rev-vdW-DF2": -1.39, "HSE06": -1.32}, "methods_on_its_sign": "they agree", "mean_from_4_to_6_in_the_cell": {"r²SCAN+rVV10": -1.51, "RPBE": -1.04, "rev-vdW-DF2": -1.29, "HSE06": -1.31}}], "taking_off_an_atom": {"about": "The energy to take one atom of the surface into the gas, alone or with ligands from within 5 Å. PET-MAD-S ranked up to 12 unlike atoms that have enough within that reach, mostly with only their own and the nearest others, and DFT relaxed what the easiest of those left behind. That had no further search, so each value is an upper bound on its reaction's energy in this cell. A lone atom was taken from a modified site. Bonds and moves are net changes, since a like atom can drop into the hole. Only these products were tried.", "from_this_surface": [{"leaves_as": "AlF₃(g)", "its_unpaired_electrons_in_r²SCAN+rVV10": 0, "energy_eV": {"r²SCAN+rVV10": 3.33, "RPBE": 1.98, "rev-vdW-DF2": 2.79, "HSE06": 2.69}, "methods_on_the_sign": "they agree", "bonds_cut": {"Al–O": 1, "Al–F": 3}, "net_bonds_gained_by_the_rest": {"Al–O": 1}, "its_ligands": "It had 3 of its 3 ligands already.", "atoms_tried": 3, "largest_move_of_the_rest_Å": 3.48, "with_the_rest_in_its_lowest_known_form": {"about": "Another calculation reached a lower structure of the remaining atoms, by taking AlF₃ off the surface with added HF (6 in the cell), in another structure of that surface. Getting there from this one may take several hops, which weren't calculated.", "energy_eV": {"r²SCAN+rVV10": 3.18, "RPBE": 2.26, "rev-vdW-DF2": 2.66, "HSE06": 2.79}}}, {"leaves_as": "H₂O(g)", "its_unpaired_electrons_in_r²SCAN+rVV10": 0, "energy_eV": {"r²SCAN+rVV10": 1.57, "RPBE": 0.97, "rev-vdW-DF2": 1.39, "HSE06": 1.34}, "methods_on_the_sign": "they agree", "bonds_cut": {"Al–O": 1}, "its_ligands": "It had 2 of its 2 ligands already.", "atoms_tried": 2, "largest_move_of_the_rest_Å": 0.84}]}, "the_modified_layer": {"about": "All in r²SCAN+rVV10, as means over each group. For the surface's own atoms, two numbers are the values before and after the modification. Bonds are judged by distance. A back bond joins two of the starting surface's atoms, other than H and terminal groups, and counts as broken once it's 25% longer or another atom has gone into it. ICOHP (more negative for a stronger covalent bond, and not a bond energy) and the bond order ICOBI come from our DFT code's own, still provisional projection, and compare only between bonds of the same elements. Bader's charges are left out where their basins are in doubt. Löwdin's depend on the projection, and show only trends. The starting surface already has atoms like the added ones, so which count as added, here and in the structure, goes only by matching their places, and differs from the net change. That also counts any contact that has only slipped across our limit for a bond, with hardly a move.", "added_atoms": [{"atoms": "3 F, bonded to 1 Al", "height_over_those_Å": 1.35, "Bader_charge_e": -0.87, "Löwdin_charge_e": -0.56, "F–Al": {"length_Å": 1.654, "ICOHP_eV": -7.59, "ICOBI": 0.62}}, {"atoms": "3 F, bonded to 2 Al", "height_over_those_Å": -0.05, "Bader_charge_e": -0.9, "Löwdin_charge_e": -0.47, "F–Al": {"length_Å": 1.812, "range_Å": [1.74, 1.88], "ICOHP_eV": -5.23, "ICOBI": 0.38}}, {"atoms": "5 H, bonded to 1 O", "height_over_those_Å": 0.16, "Bader_charge_e": 0.65, "Löwdin_charge_e": 0.44, "H–O": {"length_Å": 0.978, "ICOHP_eV": -9.08, "ICOBI": 0.74}}, {"atoms": "1 H, bonded to 1 F", "height_over_those_Å": -0.84, "Bader_charge_e": 0.76, "Löwdin_charge_e": 0.48, "H–F": {"length_Å": 1.048, "ICOHP_eV": -7.19, "ICOBI": 0.48}}], "net_change_in_the_count_of_F_atoms, by_their_bonds_to_atoms_other_than_H": {"F with 1": 2, "F with 2": -1, "F with 3": 5}, "lowest_and_highest_added_atom_over_the_starting_top_Å": [-2.81, 3.03], "mean_distance_to_the_nearest_like_added_atom_Å": {"H": 2.56, "F": 3.3}, "the_surface's_atoms": [{"atoms": "2 Al, bonded to 1 F of the added atoms", "rise_Å": 0.08, "Bader_charge_e": [2.59, 2.62], "change_of_Löwdin_charge_e": 0.0, "back_bonds_an_atom": {"before": 4.5, "kept": 4.0, "broken": 0.5, "new": {"O": 0.5}}, "kept_back_bonds": {"to": "F, O", "length_Å": [1.829, 1.901], "ICOHP_eV": [-5.54, -4.8], "ICOBI": [0.485, 0.402]}}, {"atoms": "2 lifted Al, bonded to 2 F of the added atoms", "rise_Å": 2.37, "Bader_charge_e": [2.62, 2.64], "change_of_Löwdin_charge_e": 0.1, "back_bonds_an_atom": {"before": 5.0, "kept": 2.0, "broken": 3.0, "new": {"F": 1.0}}, "kept_back_bonds": {"to": "F, O", "length_Å": [1.809, 1.821], "ICOHP_eV": [-5.23, -5.11], "ICOBI": [0.41, 0.399]}}, {"atoms": "1 lifted Al, bonded to 3 F of the added atoms", "rise_Å": 2.64, "Bader_charge_e": [2.62, 2.65], "change_of_Löwdin_charge_e": 0.02, "back_bonds_an_atom": {"before": 5.0, "kept": 2.0, "broken": 3.0, "new": {"O": 1.0}}, "kept_back_bonds": {"to": "F", "length_Å": [1.814, 1.855], "ICOHP_eV": [-5.14, -4.8], "ICOBI": [0.391, 0.339]}}, {"atoms": "1 lifted F, bonded to 1 H of the added atoms", "rise_Å": 1.58, "Bader_charge_e": [-0.89, -0.81], "change_of_Löwdin_charge_e": 0.05, "back_bonds_an_atom": {"before": 2.0, "kept": 1.0, "broken": 1.0}, "kept_back_bonds": {"to": "Al", "length_Å": [1.842, 1.848], "ICOHP_eV": [-4.86, -4.95], "ICOBI": [0.362, 0.352]}}, {"atoms": "1 O, bonded to 1 H of the added atoms", "rise_Å": -0.46, "Bader_charge_e": [-1.71, -1.47], "change_of_Löwdin_charge_e": 0.13, "back_bonds_an_atom": {"before": 3.0, "kept": 1.0, "broken": 2.0, "new": {"Al": 1.0}}, "kept_back_bonds": {"to": "Al", "length_Å": [1.752, 1.858], "ICOHP_eV": [-6.53, -5.53], "ICOBI": [0.586, 0.471]}}, {"atoms": "2 lifted O, bonded to 2 H of the added atoms", "rise_Å": 3.87, "Bader_charge_e": [-1.71, -1.31], "change_of_Löwdin_charge_e": 0.21, "back_bonds_an_atom": {"before": 3.0, "kept": 0.5, "broken": 2.5, "new": {"Al": 0.5}}, "kept_back_bonds": {"to": "Al", "length_Å": [1.822, 1.901], "ICOHP_eV": [-5.21, -4.67], "ICOBI": [0.437, 0.419]}}], "broken_back_bonds_in_the_cell": 21}, "levels_eV": {"about": "The edges are the highest filled and lowest empty levels on the mesh, from the vacuum over the top face. The whole slab's are often states of its untreated back, so the upper half's take only levels with a third or more of their weight above about the starting slab's middle, and can jump by 1 eV or more as a level crosses that share. They are a thin slab's, which may be surface states, and aren't the bulk's ionisation energy or electron affinity.", "edges": {"r²SCAN+rVV10": {"before": {"whole_slab": [-7.8, -2.03], "upper_half": [-8.48, -2.03]}, "after": {"whole_slab": [-7.81, -1.83], "upper_half": [-8.33, -1.83]}}, "HSE06": {"before": {"whole_slab": [-8.93, -1.86], "upper_half": [-9.41, -1.86]}, "after": {"whole_slab": [-8.93, -1.74], "upper_half": [-9.24, -1.74]}}}, "rise_of_the_vacuum_level_over_the_held_atoms'_potential": {"r²SCAN+rVV10": 0.0, "RPBE": 0.01, "rev-vdW-DF2": 0.0, "HSE06": 0.0}}, "other_structures": {"others_that_r²SCAN+rVV10_relaxed_to_within_0.01_to_0.2_eV_a_cell": 5, "some_with_other_sites_or_bonds (which needn't be the next lowest)": [{"r²SCAN+rVV10_energy_above_this_one_eV_a_cell": 0.01, "added_atoms": "6 H bonded to 1 O; 4 F bonded to 2 Al; 2 F bonded to 1 Al. Broken bonds of the surface's own: 19. New ones: 24."}, {"r²SCAN+rVV10_energy_above_this_one_eV_a_cell": 0.64, "added_atoms": "4 H bonded to 1 O; 3 F bonded to 2 Al; 1 F bonded to 1 Al; 1 F bonded to 1 Al and 1 H; 1 F bonded to 2 Al, with at least one of those over 0.6 Å above it; 1 H bonded to 1 F; 1 H bonded to 2 F. Broken bonds of the surface's own: 17. New ones: 23."}, {"r²SCAN+rVV10_energy_above_this_one_eV_a_cell": 0.68, "added_atoms": "5 H bonded to 1 O; 3 F bonded to 1 Al; 3 F bonded to 2 Al; 1 H bonded to 2 F. Broken bonds of the surface's own: 17. New ones: 25."}]}, "structure": {"about": "Relaxed in r²SCAN+rVV10, in Cartesian Å, and without its 90 deepest atoms.", "cell": [[10.798, 0.0, 0.0], [0.674, 11.272, 0.0], [0.0, 0.0, 31.0]], "added": ["F 1.23 8.16 17.15", "F 0.56 0.15 16.89", "H 3.70 8.47 16.60", "H 9.80 1.89 16.49", "F 7.84 8.16 16.09", "F 10.58 7.75 15.03", "F 1.39 9.68 15.03", "H 3.92 8.60 15.02", "H 9.78 2.11 14.92", "H 1.79 5.47 14.82", "H 3.91 1.68 11.96", "F 6.44 3.77 11.32"], "others": ["F 9.76 9.98 15.79", "O 3.43 8.12 15.74", "O 9.59 1.45 15.66", "F 1.65 6.08 15.66", "Al 11.14 11.04 15.55", "Al 1.57 7.92 15.54", "Al 9.00 8.48 14.98", "F 10.30 3.07 13.84", "F 1.93 4.73 13.83", "F 10.29 0.11 13.78", "F 8.58 7.15 13.77", "F 4.44 9.31 13.75", "F 1.95 7.61 13.74", "F 8.55 9.66 13.72", "F 8.81 4.71 12.46", "F 10.71 6.57 12.43", "F 2.10 2.49 12.42", "F 6.96 11.24 12.41", "F 8.44 2.04 12.41", "F 4.46 6.99 12.41", "F 11.19 9.12 12.40", "F 4.04 4.17 12.40", "F 6.52 8.70 12.38", "F 2.24 10.96 12.37", "Al 2.28 4.31 12.17", "Al 9.88 3.18 12.17", "Al 4.67 8.75 12.16", "Al 8.89 6.65 12.08", "Al 11.31 11.19 12.05", "Al 1.56 7.72 12.04", "Al 8.08 9.95 12.02", "O 0.52 4.13 11.50", "O 9.57 10.86 11.48", "O 2.21 6.08 11.46", "O 2.96 8.69 11.45", "O 10.63 1.60 11.44", "O 8.87 8.37 11.43", "O 7.27 6.34 11.40", "F 4.73 10.47 11.39", "O 4.67 1.83 11.38", "Al 4.67 3.57 10.75", "Al 5.52 0.33 10.74", "Al 8.63 1.35 10.71", "Al 7.79 4.70 10.69", "Al 1.39 2.30 10.68", "Al 2.79 10.37 10.67", "Al 3.82 6.72 10.67", "Al 0.42 5.72 10.62", "Al 6.97 7.92 10.61", "Al 10.31 9.14 10.60", "O 8.95 3.23 10.37", "O 0.63 7.68 10.36", "O 5.17 8.08 10.35", "O 2.75 3.61 10.35", "O 7.20 9.91 10.35", "O 9.43 5.88 10.34", "O 0.95 10.37 10.34", "O 2.31 0.84 10.24", "O 4.77 5.34 10.22", "O 6.95 1.29 10.22", "O 9.44 1.00 9.02", "O 3.11 7.28 9.01", "O 0.68 2.80 9.01", "O 3.50 9.98 9.00", "O 4.85 0.52 8.99", "O 5.27 3.21 8.98", "O 1.11 5.49 8.97", "O 9.69 9.57 8.97", "O 7.29 5.06 8.97", "O 7.71 7.73 8.97", "Al 9.66 2.90 8.67", "Al 2.18 4.00 8.64", "Al 4.57 8.52 8.64", "Al 7.87 9.67 8.63", "Al 8.79 6.27 8.62", "Al 3.06 0.64 8.62", "Al 1.31 7.41 8.61", "Al 11.19 10.83 8.61", "Al 6.34 1.77 8.61", "Al 5.46 5.12 8.60"]}, "run_times": ["r²SCAN+rVV10 relaxation of the starting surface in our DFT code, with other functionals' single points, 2 runs (170 atoms): 555 to 664 s each on 16 vCPUs (AMD EPYC).", "r²SCAN+rVV10 relaxations of a gas in our DFT code, with other functionals' single points, 3 runs (2 to 4 atoms): 85 to 1,851 s each on 8 vCPUs (AMD EPYC).", "relaxations with the treatment undone, on the learned potential PET-MAD-S (1.6): 60 s on 16 vCPUs (AMD EPYC 9755).", "HSE06 single points in our DFT code, from r²SCAN+rVV10's states, 2 runs (170 to 182 atoms): 44 to 106 s each on one H100.", "basin hopping on the learned potentials PET-MAD-XS and PET-MAD-S (1.6), 9 runs (182 atoms): 5,232 to 11,099 s each on 16 vCPUs (AMD EPYC, Intel Xeon).", "random changes to structures, with no calculation: 10 s on 4 vCPUs (AMD EPYC).", "relaxations with a learned potential, and not DFT, 5 runs (182 atoms): 2 to 54 s each on one shared H100.", "r²SCAN+rVV10 relaxations of a coverage's candidates in our DFT code, with other functionals' single points, 4 runs (182 atoms): 1,642 to 7,446 s each on 16 vCPUs (AMD EPYC 9755, Intel Xeon, Intel Xeon 6975P-C, Intel Xeon Platinum 8259CL).", "r²SCAN+rVV10 relaxations of the surfaces that products leave behind, in our DFT code, with other functionals' single points (179 atoms): 2,860 s on 16 vCPUs (AMD EPYC 9755)."]}